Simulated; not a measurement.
{"formula": "BaTiO3", "space_group": "P4mm", "property": "a dopant's or impurity's charge states, levels and formation energy", "of": {"defect": "Au on Ti's site"}, "series": ["Guests on Ti's site in BaTiO3 (P4mm)", "Au on Ti's site in different crystals"], "results": {"r²SCAN": {"method": {"name": "r²SCAN supercell at one k-point, searched from several starting structures in PBEsol, corrected for its size, and set against HSE06's band edges, with the energies of the states that are stable or nearly so from a larger supercell of 130 atoms", "program": "VASP 6.6.1 for the supercells and the alignment of the band edges, and our DFT code for the host's permittivities, gap in HSE06 and competing phases, with our own scripts for the search, the relaxations and the size correction", "known_error": "As it's run here, against 33 measured levels of 4d and 5d metals on a site (21 in Si or Ge), this method was 0.18 eV off on average, or 14% of the gap (35% at worst), and mostly too high, where guessing mid-gap is 26% off. Any that it didn't find in the gap (5) count as at its edge. That passed our mark. The tests of the method as it's run here weren't blind: the calculation, and our rules for which values count, were refined after results on those cases had been seen, though nothing was fitted to them. Formation energies were checked only for 8 interstitial 3d metals in Si, and were 0.43 eV (16%) from measured ones on average, and mostly too low.", "formation_energies": "They are VASP's, all raised by 0.01 eV, which is our DFT code's difference from it on single points at a charge of −1, each with its own elements. That is because VASP's PAW files here are lighter."}, "values": {"host_band_gap_in_HSE06_eV": 3.31, "stable_charges": [1, -1, -2, -3], "further_charges_may_be_stable": true, "transition_levels": [{"charges": "+1/-1", "above_valence_band_eV": 1.38, "below_conduction_band_eV": 1.93}, {"charges": "-1/-2", "above_valence_band_eV": 2.25, "below_conduction_band_eV": 1.05}, {"charges": "-2/-3", "above_valence_band_eV": 2.71, "below_conduction_band_eV": 0.6}], "formation_energy_with_fermi_level_at_valence_band_top_eV": {"+1": 0.72, "0": 2.13, "-1": 3.49, "-2": 5.74, "-3": 8.45}, "formation_energy_with_fermi_level_in_mid_gap_eV": 1.83, "growth_for_these_energies": {"favours_the_defect": "most", "chemical_potentials_from_elements_at_0_K_eV": {"Au": 0.0, "Ti": -8.88}, "in_equilibrium_with": ["elemental Au", "O₂ gas at 1000 K and 1 bar", "solid Ba₂TiO₄ from the Materials Project"]}, "unpaired_electrons": {"+1": 0, "-1": 0, "-2": 1, "-3": 0}, "capture_of_a_carrier": {"charge_before": 1, "captures": "electron", "zero_phonon_line_eV": 1.9, "relaxation_energy_eV": 1.21, "mean_phonon_energy_meV": 66, "huang_rhys_factor": 18.1, "classical_barrier_to_nonradiative_capture_eV": 0.1, "emission_peak_if_radiative_eV": null, "emission_width_at_300_K_eV": null}}, "bader_charges": {"method": "Bader's partition of r²SCAN's density in our DFT code, on VASP's structures and spins, in units of e. They are usually much smaller than formal charges.", "by_the_cell's_charge": {"+1": {"guest": 1.68, "atom_that_it_replaces": 2.3, "nearest_neighbours": [{"element": "O", "count": 6, "mean_charge": -1.13, "in_the_perfect_crystal": -1.29}]}, "−1": {"guest": 1.23, "atom_that_it_replaces": 2.3, "nearest_neighbours": [{"element": "O", "count": 6, "mean_charge": -1.19, "in_the_perfect_crystal": -1.29}]}, "−2": {"guest": 0.95, "atom_that_it_replaces": 2.3, "nearest_neighbours": [{"element": "O", "count": 6, "mean_charge": -1.21, "in_the_perfect_crystal": -1.29}]}, "−3": {"guest": 0.6, "atom_that_it_replaces": 2.3, "nearest_neighbours": [{"element": "O", "count": 6, "mean_charge": -1.22, "in_the_perfect_crystal": -1.29}]}}}, "second_code": {"method": "Our DFT code repeated the stable states in r²SCAN as single points on VASP's structures and spins, with its own PAW files and its own energies of the elements. It then searched each for a lower electronic state, with the spin free and the atoms held. The structures, the band edges, any change in a larger supercell and any hydrogen-like estimate are taken from the first calculation, so those aren't checked.", "levels_above_valence_band": {"(+1/−1)": {"VASP_eV": 1.38, "dft_eV": 1.41, "difference_as_percent_of_the_gap": 0.8}, "(−1/−2)": {"VASP_eV": 2.25, "dft_eV": 2.27, "difference_as_percent_of_the_gap": 0.5}, "(−2/−3)": {"VASP_eV": 2.71, "dft_eV": 2.66, "difference_as_percent_of_the_gap": -1.4}}, "formation_energy_from_the_elements_in_mid_gap": {"VASP_eV": 10.71, "dft_eV": 10.71, "difference_as_percent": 0.0}, "search_by_charge": {"+1": "It found no state more than 0.05 eV lower.", "−1": "It found no state more than 0.05 eV lower.", "−2": "It found no state more than 0.05 eV lower.", "−3": "It found no state more than 0.05 eV lower."}}, "g0w0": {"method": "Our DFT code ran G₀W₀ from r²SCAN, without spin–orbit coupling, on the host's own cell, with a k-mesh of 4×4×4, and on the defect's closed shells, with the supercell's 60 sites and one k-point. A closed shell's quasiparticle gives the level with the atoms held, and our own code corrects that for the cell's size, taking its charge as a point. VASP's energy of the relaxation that follows is added where an electron leaves, and subtracted where one arrives. A level that takes several electrons at once is the mean of its steps. These levels weren't converged in the cell's size or checked against measurements, and a d or f level can depend strongly on the functional from which G₀W₀ starts.", "host's_gap_eV": 3.32, "levels": {"(+1/−1)": {"r²SCAN's_level_as_percent_of_HSE06's_gap": 42, "G₀W₀'s_level_above_its_valence_band_eV": 1.07, "as_percent_of_its_gap": 32, "steps": [{"from_charge": 1, "to_charge": 0, "G₀W₀'s_level_with_the_atoms_held_eV": 2.52, "r²SCAN's_relaxation_energy_eV": 1.21, "change_in_a_larger_supercell_eV": -0.1}, {"from_charge": -1, "to_charge": 0, "G₀W₀'s_level_with_the_atoms_held_eV": 0.17, "r²SCAN's_relaxation_energy_eV": 0.78, "change_in_a_larger_supercell_eV": -0.02}]}, "(−1/−2)": {"r²SCAN's_level_as_percent_of_HSE06's_gap": 68, "G₀W₀'s_level_above_its_valence_band_eV": 2.11, "as_percent_of_its_gap": 64, "steps": [{"from_charge": -1, "to_charge": -2, "G₀W₀'s_level_with_the_atoms_held_eV": 3.12, "r²SCAN's_relaxation_energy_eV": 1.08, "change_in_a_larger_supercell_eV": 0.07}]}, "(−2/−3)": {"r²SCAN's_level_as_percent_of_HSE06's_gap": 82, "G₀W₀'s_level_above_its_valence_band_eV": 2.63, "as_percent_of_its_gap": 79, "steps": [{"from_charge": -3, "to_charge": -2, "G₀W₀'s_level_with_the_atoms_held_eV": 1.68, "r²SCAN's_relaxation_energy_eV": 0.88, "change_in_a_larger_supercell_eV": 0.07}]}}}}, "HSE06": {"method": {"name": "HSE06 supercell at one k-point, with the atoms relaxed from where r²SCAN left them after a search in PBEsol, and corrected for its size, with r²SCAN's changes of energy in a larger supercell of 130 atoms", "program": "Our DFT code, after the semilocal runs in VASP 6.6.1, with our own scripts for the search, the relaxations and the size correction", "known_error": "As it's run here, against 33 measured levels of 4d and 5d metals on a site (21 in Si or Ge), this method was 0.12 eV off on average, or 10% of the gap (32% at worst), and mostly too high, where guessing mid-gap is 26% off. Any that it didn't find in the gap (6) count as at its edge. That passed our mark. The tests of the method as it's run here weren't blind: the calculation, and our rules for which values count, were refined after results on those cases had been seen, though nothing was fitted to them."}, "values": {"host_band_gap_eV": 3.35, "stable_charges": [1, -1, -2, -3], "transition_levels": [{"charges": "+1/-1", "above_valence_band_eV": 1.16, "below_conduction_band_eV": 2.19}, {"charges": "-1/-2", "above_valence_band_eV": 2.06, "below_conduction_band_eV": 1.29}, {"charges": "-2/-3", "above_valence_band_eV": 2.49, "below_conduction_band_eV": 0.85}]}}, "DD-RSH-CAM": {"method": {"name": "DD-RSH-CAM supercell at one k-point, with the atoms relaxed from where r²SCAN left them after a search in PBEsol, and corrected for its size, with r²SCAN's changes of energy in a larger supercell of 130 atoms", "program": "Our DFT code, after the semilocal runs in VASP 6.6.1, with our own scripts for the search, the relaxations and the size correction", "known_error": "As it's run here, against 31 measured levels of 4d and 5d metals on a site (21 in Si or Ge), this method was 0.17 eV off on average, or 13% of the gap (32% at worst), and mostly too high, where guessing mid-gap is 25% off. Any that it didn't find in the gap (6) count as at its edge. That passed our mark. It gave no value for 2 more. The tests of the method as it's run here weren't blind: the calculation, and our rules for which values count, were refined after results on those cases had been seen, though nothing was fitted to them."}, "values": {"host_band_gap_eV": 4.31, "stable_charges": [1, -1, -2, -3], "transition_levels": [{"charges": "+1/-1", "above_valence_band_eV": 1.47, "below_conduction_band_eV": 2.85}, {"charges": "-1/-2", "above_valence_band_eV": 2.31, "below_conduction_band_eV": 2.0}, {"charges": "-2/-3", "above_valence_band_eV": 2.84, "below_conduction_band_eV": 1.47}], "capture_of_a_carrier": {"charge_before": -2, "captures": "hole", "zero_phonon_line_eV": 2.31, "relaxation_energy_eV": 1.27, "mean_phonon_energy_meV": 75, "huang_rhys_factor": 16.9, "classical_barrier_to_nonradiative_capture_eV": 0.22, "emission_peak_if_radiative_eV": 1.05, "emission_width_at_300_K_eV": 0.77}}}}, "agreement": "The functionals r²SCAN, HSE06 and DD-RSH-CAM agree that this defect can turn positive (a donor level) or negative (an acceptor level), and that it is stable at a charge of +1, −1, −2 and −3. A level counts here however deep it is, and needn't dope the crystal. Further charges may be stable in r²SCAN. Of the levels that can be compared, (−2/−3) differs most: r²SCAN, HSE06 and DD-RSH-CAM put it 82%, 74% and 66% of the way up their gaps, and differ by 16% of the gap. These results aren't independent: the hybrids start from r²SCAN's structures and spins, or from each other's, and try no other charge, and r²SCAN takes HSE06's band edges.", "formation_energy_from_the_elements_in_mid_gap": {"about": "The guest comes from its element at 0 K, and any atom that it replaces returns to its own, so no compound limits their chemical potentials. The Fermi level is in the middle of HSE06's gap, and each method has its own lowest charge there. The elements have r²SCAN's structures and magnetic orders in each method, but for weak moments and moves worth under 0.05 eV, and any change that r²SCAN found in a larger supercell is added in each. Unless it's noted otherwise, the r²SCAN and rev-vdW-DF2 values are VASP's, shifted by our DFT code's difference from it on single points in r²SCAN. The HSE06 value comes from the same code and supercells as its levels, with no dispersion forces. The rev-vdW-DF2 value comes from single points in VASP on r²SCAN's structures and spins, at each charge within 0.5 eV of the lowest in r²SCAN. HSE06's and rev-vdW-DF2's formation energies haven't been checked against measurements. HSE06's value rests on elemental Ti, and a hybrid is poorly suited to a metal with partly filled d bands.", "r²SCAN": {"program": "VASP, shifted towards our DFT code", "charge": -1, "energy_eV": 10.71}, "HSE06": {"program": "our DFT code", "charge": -1, "energy_eV": 10.8, "by_charge_with_fermi_level_at_valence_band_top_eV": {"+1": 10.16, "−1": 12.47, "−2": 14.53, "−3": 17.02}}, "rev-vdW-DF2": {"program": "VASP, shifted towards our DFT code", "charge": -1, "energy_eV": 10.32}, "agreement": {"on_the_sign": "they agree", "spread_eV": 0.48, "spread_as_percent_of_the_mean_size": 5}}, "explaining_quantities": {"about": "These are for the first supercell, and the charges that came out stable, except those whose energy is only an estimate. Each functional relaxes from the last one's structure, and stops once it's predicted to gain under 8 meV more (16 in r²SCAN, after its first step), so distances may be a few hundredths of an Å off its own minimum, or still the last one's. One k-point can split bonds that should be equal, by as much as 6% for a soft centre in a narrow gap, and so a splitting of that size doesn't show a real distortion. A guest's move off its site may be false too. Orbitals are Kohn–Sham ones at the supercell's one k-point, which misses the band edges, and count from that functional's own valence-band top with no correction for the cell's charge, so they aren't transition levels. The nearest atoms needn't all be bonded.", "host_band_edges_on_r²SCAN's_structure_with_the_mean_potentials_aligned": {"r²SCAN": {"valence_band_top_eV": 0.0, "conduction_band_bottom_eV": 2.18}, "HSE06": {"valence_band_top_eV": -0.72, "conduction_band_bottom_eV": 2.58}}, "r²SCAN": {"moments_and_shares": "within VASP's atomic spheres", "nearest_atoms_of_the_replaced_atom_Å": {"O": [1.85, 1.99, 1.99, 1.99, 2.0, 2.27]}, "by_charge": {"+1": {"nearest_atoms_Å": {"O": [2.01, 2.01, 2.01, 2.01, 2.02, 2.08]}, "guest_off_its_site_Å": 0.15, "largest_move_of_a_host_atom_Å": 0.14, "the_cell's_moment_μB": 0, "highest_filled_orbital": {"eV": -0.22, "percent_on_the_guest": 0}, "lowest_empty_orbital": {"eV": 1.46, "percent_on_the_guest": 38}}, "-1": {"nearest_atoms_Å": {"O": [2.02, 2.02, 2.03, 2.03, 2.43, 2.43]}, "guest_off_its_site_Å": 0.11, "largest_move_of_a_host_atom_Å": 0.47, "the_cell's_moment_μB": 0, "highest_filled_orbital": {"eV": 0.36, "percent_on_the_guest": 40}, "lowest_empty_orbital": {"eV": 1.95, "percent_on_the_guest": 42}}, "-2": {"nearest_atoms_Å": {"O": [2.13, 2.13, 2.14, 2.15, 2.39, 2.42]}, "guest_off_its_site_Å": 0.1, "largest_move_of_a_host_atom_Å": 0.46, "the_cell's_moment_μB": 1, "moment_on_the_guest_μB": 0.51, "highest_filled_orbital": {"eV": 1.06, "percent_on_the_guest": 45}, "lowest_empty_orbital": {"eV": 2.08, "percent_on_the_guest": 49}}, "-3": {"nearest_atoms_Å": {"O": [2.2, 2.23, 2.25, 2.27, 2.32, 2.51]}, "guest_off_its_site_Å": 0.09, "largest_move_of_a_host_atom_Å": 0.45, "the_cell's_moment_μB": 0, "highest_filled_orbital": {"eV": 1.6, "percent_on_the_guest": 55}, "lowest_empty_orbital": {"eV": 2.82, "percent_on_the_guest": 1}}}}, "HSE06": {"moments_and_shares": "Hirshfeld's and Voronoi's, in our DFT code", "nearest_atoms_of_the_replaced_atom_Å": {"O": [1.8, 1.98, 1.99, 2.0, 2.0]}, "by_charge": {"+1": {"nearest_atoms_Å": {"O": [1.96, 1.98, 1.99, 1.99, 2.0, 2.07]}, "guest_off_its_site_Å": 0.2, "largest_move_of_a_host_atom_Å": 0.12, "the_cell's_moment_μB": 0, "highest_filled_orbital": {"eV": -0.27, "percent_on_the_guest": 0}, "lowest_empty_orbital": {"eV": 2.76, "percent_on_the_guest": 34}}, "-1": {"nearest_atoms_Å": {"O": [2.01, 2.01, 2.02, 2.02, 2.44, 2.46]}, "guest_off_its_site_Å": 0.13, "largest_move_of_a_host_atom_Å": 0.52, "the_cell's_moment_μB": 0, "highest_filled_orbital": {"eV": 0.11, "percent_on_the_guest": 33}, "lowest_empty_orbital": {"eV": 3.26, "percent_on_the_guest": 39}}, "-2": {"nearest_atoms_Å": {"O": [2.13, 2.14, 2.14, 2.16, 2.41, 2.44]}, "guest_off_its_site_Å": 0.11, "largest_move_of_a_host_atom_Å": 0.5, "the_cell's_moment_μB": 1, "moment_on_the_guest_μB": 0.54, "highest_filled_orbital": {"eV": 0.92, "percent_on_the_guest": 40}, "lowest_empty_orbital": {"eV": 3.23, "percent_on_the_guest": 48}}, "-3": {"nearest_atoms_Å": {"O": [2.23, 2.24, 2.26, 2.29, 2.35, 2.55]}, "guest_off_its_site_Å": 0.1, "largest_move_of_a_host_atom_Å": 0.49, "the_cell's_moment_μB": 0, "highest_filled_orbital": {"eV": 1.43, "percent_on_the_guest": 53}, "lowest_empty_orbital": {"eV": 4.02, "percent_on_the_guest": 0}}}}, "DD-RSH-CAM": {"moments_and_shares": "Hirshfeld's and Voronoi's, in our DFT code", "nearest_atoms_of_the_replaced_atom_Å": {"O": [1.78, 1.98, 1.99, 2.0, 2.01]}, "by_charge": {"+1": {"nearest_atoms_Å": {"O": [1.94, 1.98, 1.99, 1.99, 2.0, 2.09]}, "guest_off_its_site_Å": 0.21, "largest_move_of_a_host_atom_Å": 0.12, "the_cell's_moment_μB": 0, "highest_filled_orbital": {"eV": -0.27, "percent_on_the_guest": 0}, "lowest_empty_orbital": {"eV": 3.59, "percent_on_the_guest": 34}}, "-1": {"nearest_atoms_Å": {"O": [2.01, 2.01, 2.02, 2.02, 2.45, 2.47]}, "guest_off_its_site_Å": 0.12, "largest_move_of_a_host_atom_Å": 0.54, "the_cell's_moment_μB": 0, "highest_filled_orbital": {"eV": -0.02, "percent_on_the_guest": 30}, "lowest_empty_orbital": {"eV": 4.06, "percent_on_the_guest": 40}}, "-2": {"nearest_atoms_Å": {"O": [2.15, 2.15, 2.16, 2.17, 2.42, 2.44]}, "guest_off_its_site_Å": 0.11, "largest_move_of_a_host_atom_Å": 0.52, "the_cell's_moment_μB": 1, "moment_on_the_guest_μB": 0.56, "highest_filled_orbital": {"eV": 0.61, "percent_on_the_guest": 36}, "lowest_empty_orbital": {"eV": 4.12, "percent_on_the_guest": 50}}, "-3": {"nearest_atoms_Å": {"O": [2.26, 2.27, 2.28, 2.3, 2.35, 2.54]}, "guest_off_its_site_Å": 0.07, "largest_move_of_a_host_atom_Å": 0.52, "the_cell's_moment_μB": 0, "highest_filled_orbital": {"eV": 1.3, "percent_on_the_guest": 52}, "lowest_empty_orbital": {"eV": 5.02, "percent_on_the_guest": 0}}}}}, "structure": {"host": {"relaxed_in": "r²SCAN", "relaxed_by": "our DFT code", "cell": {"a": 3.972, "c": 4.113}, "sites": [["Ba", "1a", 0, 0, 0], ["Ti", "1b", 0.5, 0.5, 0.4818], ["O", "1b", 0.5, 0.5, 0.0394], ["O", "2c", 0.5, 0, 0.5223]], "starting_structure": "a measured one from the Crystallography Open Database"}, "defect_in_r²SCAN": {"supercell_vectors_Å": [[-3.972, -7.944, -4.113], [3.972, -7.944, 4.113], [-7.944, 3.972, 4.113]], "the_16_nearest_atoms_from_the_guest_by_charge_Å": {"+1": [["O", 0.01, 0.0, -2.01], ["O", -2.01, -0.01, 0.01], ["O", 0.01, -2.01, 0.0], ["O", 0.0, 2.01, 0.0], ["O", 2.02, 0.02, -0.01], ["O", 0.0, 0.02, 2.08], ["Ba", 1.96, -1.98, 1.99], ["Ba", 1.98, 1.99, 1.99], ["Ba", -1.99, -1.98, 2.0], ["Ba", -1.99, 1.98, 2.0], ["Ba", 1.96, 1.97, -2.12], ["Ba", -1.98, -1.95, -2.12], ["Ba", -1.98, 1.96, -2.11], ["Ba", 1.97, -1.96, -2.13], ["Ti", 0.0, -4.02, -0.15], ["Ti", -0.05, 4.03, -0.15]], "-1": [["O", -2.02, 0.0, 0.03], ["O", 2.02, 0.01, 0.01], ["O", 0.01, 2.03, 0.04], ["O", 0.01, -2.03, 0.0], ["O", 0.0, 0.0, -2.42], ["O", 0.0, -0.03, 2.43], ["Ba", 1.95, 1.97, 2.04], ["Ba", 1.96, -1.97, 2.03], ["Ba", -1.96, -1.97, 2.04], ["Ba", -1.95, 1.98, 2.05], ["Ba", 1.95, 1.95, -2.09], ["Ba", -1.97, -1.96, -2.08], ["Ba", -1.96, 1.96, -2.09], ["Ba", 1.97, -1.96, -2.11], ["Ti", -4.0, 0.01, -0.1], ["Ti", 0.02, -4.0, -0.11]], "-2": [["O", 2.13, -0.03, 0.04], ["O", 0.0, 2.13, 0.06], ["O", -2.14, -0.01, 0.08], ["O", -0.01, -2.15, 0.03], ["O", -0.04, -0.06, -2.39], ["O", -0.04, -0.08, 2.42], ["Ba", 1.94, 1.96, 2.04], ["Ba", 1.95, -1.97, 2.03], ["Ba", -1.96, -1.97, 2.04], ["Ba", 1.95, 1.95, -2.06], ["Ba", -1.95, 1.97, 2.05], ["Ba", -1.96, 1.96, -2.08], ["Ba", 1.96, -1.96, -2.08], ["Ba", -1.98, -1.97, -2.07], ["Ti", -3.99, 0.03, -0.09], ["Ti", 3.99, 0.02, -0.11]], "-3": [["O", -0.03, 2.18, 0.29], ["O", 2.21, -0.15, 0.24], ["O", -0.06, -0.16, -2.25], ["O", -2.25, -0.1, 0.28], ["O", -0.04, -2.31, 0.24], ["O", -0.06, -0.13, 2.5], ["Ba", 1.94, 1.89, -1.92], ["Ba", -1.98, 1.89, -1.92], ["Ba", 1.94, -2.02, -1.92], ["Ba", -1.99, -2.02, -1.9], ["Ba", 1.92, 1.88, 2.15], ["Ba", -1.97, 1.9, 2.17], ["Ba", 1.92, -2.03, 2.14], ["Ba", -1.98, -2.03, 2.15], ["Ti", -0.02, 3.96, 0.06], ["Ti", 4.0, -0.04, 0.02]]}}}, "notes": {"on all the methods": ["By its imaginary polar vibration the perfect crystal would distort at 0 K, and these numbers are for the undistorted form.", "Charges from +1 to −3 were calculated, in a supercell of 60 atoms whose images lie 9.8 Å apart. There, at one mean-value k-point, away from Γ, VASP relaxed 51 defect structures with PBEsol, and then, with r²SCAN, the best at each charge that the defect held. A relaxation stops, often at its first step in the second functional, once it is predicted to gain under 4 meV more in the first or 8 meV in the second (16 after its first step), and that gain is counted. One that runs out of steps may have up to 50 meV left. The size correction (after Kumagai and Oba) uses a static permittivity taken as 21 to over 200 by axis. In our DFT code's perturbation theory with r²SCAN a polar vibration is imaginary, at 130i cm⁻¹, so the crystal has no static permittivity of its own, and that vibration is taken as real and very soft. Of the structures in PBEsol, 28 began from random distortions, at charges of +1, 0, −1, −2 and −3. Where PBEsol left other forms near the best there, the lowest few were relaxed in r²SCAN too. Last, two in PBEsol began from the best structure of a nearby charge. That stage found no clearly lower state that is counted.", "Only the nearest neighbours are listed, so longer bonds may be left out.", "Every value leaves out spin–orbit coupling, which in r²SCAN hardly changes the host's gap. It is strong in the 5d shell of Au, so any level or spin that involves that shell is less sure.", "The host was relaxed with its symmetry kept. On a coarser k-mesh that both codes took, VASP's gap with the supercell's PAW files differs from our DFT code's in HSE06 by −0.095 eV (−2.9%), and in DD-RSH-CAM by −0.104 eV (−2.4%). The conduction-band bottom is set by our DFT code's gap, so depths below it from VASP's cells would change by as much against VASP's own.", "DD-RSH-CAM's share of exact exchange comes from the electronic permittivity in r²SCAN, and wasn't made self-consistent. Fitted to the screening in the random-phase approximation on r²SCAN's bands, its inverse range is 1.45 Å⁻¹.", "The search can still miss a lower structure. In 91 settled defects of a random sample, twelve further random starting structures at each charge that they held lowered the least energy at some Fermi level by over 0.1 eV in 11, in r²SCAN's first supercell. The median of those falls was 0.4 eV (17% of the gap), and the largest 1.9 eV. Counting unstable charges too, 27 of 424 states fell by over 0.1 eV. This record's values include no such further random structures.", "To scale any error here, 0.1 eV is 3% of this crystal's gap in HSE06. The tests and other runs of ours that the methods' notes cite mostly used earlier builds of the programs."], "on r²SCAN": ["Aligned by the mean electrostatic potential, HSE06's valence-band top lies 0.73 eV below r²SCAN's, and its conduction-band bottom 0.40 eV above r²SCAN's, whose gap is 2.18 eV with the supercell's settings. Unless it is said below, a deep level stays put while those edges move, so its depth changes by that edge's shift.", "With r²SCAN, VASP also relaxed the states that are stable or nearly so in a larger supercell, of 130 atoms whose images lie 12.6 Å apart, and corrected them likewise. That changed their energies by +0.05 eV at +1, −0.04 eV at 0, −0.06 eV at −1, +0.01 eV at −2 and +0.08 eV at −3. The results include those changes, while the structures and the relaxation that follows a capture are the first cell's. Any other charge takes the change of the nearest one that was repeated. Counting from the valence-band top, the first cell alone gave (+1/−1) at 1.44 eV; (−1/−2) at 2.18 eV; (−2/−3) at 2.63 eV.", "The level (+1/−1) takes more than one electron at once, but there the charge 0 lies 0.03 eV higher, so near that a negative U isn't shown.", "At a charge of −1, it has 6 O at 2.02 to 2.43 Å, where Ti had 6 O at 1.82 to 2.29 Å. At a charge of −2, with one unpaired electron and 48% of the atoms' spin on one Au, it has 6 O at 2.13 to 2.42 Å, where Ti had 6 O at 1.82 to 2.29 Å. At a charge of +1, it has 6 O at 2.01 to 2.08 Å, where Ti had 5 O at 1.82 to 1.99 Å. At a charge of −3, it has 6 O at 2.20 to 2.51 Å, where Ti had 6 O at 1.82 to 2.29 Å.", "At a charge of +1 the defect can capture an electron from the conduction-band bottom, which frees 1.90 eV. The atoms then move, by 1.8 amu^½ Å in mass-weighted distance, and give 1.21 eV to phonons, so the emission peaks at 0.69 eV. Of that relaxation, 0.30 eV is the correction for the cell's size, mostly for the ions' polarisation beyond it. The motion and its forces are only those within the cell. By the forces that set off that motion, the phonons' mean energy is 66 meV, and so the Huang–Rhys factor is 18. That makes the band 0.67 eV wide at half its height in the cold, and 0.72 eV at 300 K. The two states' parabolas cross 0.10 eV up, which is the classical barrier to capture without light. Any error in HSE06's gap passes into these energies. This capture is at the level (+1/0), 1.41 eV above the valence-band top and 1.90 eV below the conduction-band bottom. That isn't among the levels above, since the state at a charge of 0 misses being stable by 0.03 eV where it comes nearest. In that state, with one unpaired electron and 61% of the atoms' spin on one Au and one O, it has 6 O at 2.01 to 2.29 Å, where Ti had 6 O at 1.82 to 2.29 Å. Stiff modes rule the phonons' mean energy, so the Huang–Rhys factor is a lower bound. This isn't the light of a transition within Au's own d or f shells, which wasn't calculated. By these energies so much of what the capture frees goes to phonons that it would hardly give light, so its peak and width are only for information. In our tests of an earlier version of this method in GaN, emission peaks were 0.15 to 0.9 eV too low, or 4 to 26% of its gap.", "Where Au has a partly filled d or f shell, its levels are less sure, since r²SCAN misplaces such a shell.", "O₂ is taken as no richer than at 1000 K and 1 bar, and all else is at 0 K. With the Fermi level less than 0.49 eV below the conduction-band bottom its energy is below zero, so it would form until it had pushed the Fermi level back.", "In such a compound of Ti, HSE06's gap may be too wide as well as too narrow, and the levels' depths err with it. The edges' error also passes into the formation energies of charged states, and of those with a shallow or localised carrier.", "The chemical potentials rest on energies at 0 K in r²SCAN, by our DFT code, of the elements, the host and any competing phases, each relaxed within its symmetry and searched for lower magnetic states in small cells. Those phases were picked from lists of known and predicted crystals by earlier calculations and learned potentials' estimates, so one may have been missed. Unmeasured cells that seem to be only the host with a little of the guest weren't counted."], "on HSE06": ["Our DFT code then relaxed the perfect cell and five of the defect's structures in HSE06, on the same lattice. The perfect cell's atoms moved by up to 0.03 Å, which gained 0.16 eV, and the defect's structures were given the same moves beforehand. The valence-band top and the gap of 3.35 eV are HSE06's by our DFT code for the crystal's own cell, whose atoms were relaxed likewise, but on a k-mesh and with its symmetry kept. That widened the gap by 0.04 eV.", "At each structure's end our DFT code searched for a lower electronic state, with the net spin free. The atoms were held in that search, so it can miss a state that is lower only once they have moved. For the states that count it found none more than 0.03 eV lower.", "With r²SCAN, VASP also relaxed the states that are stable or nearly so in a larger supercell, of 130 atoms whose images lie 12.6 Å apart, and corrected them likewise. That changed their energies by +0.05 eV at +1, −0.04 eV at 0, −0.06 eV at −1, +0.01 eV at −2 and +0.08 eV at −3. HSE06 wasn't run in that cell, and its energies at those charges are given the same changes. Any other charge takes the change of the nearest one that was repeated.", "As the Fermi level rises through the gap, the defect's charge goes from +1 to −1, then −2, then −3. (+1/−1) lies 1.16 eV above the valence-band top and 2.19 eV below the conduction-band bottom. It takes more than one electron at once (negative U), and there the charge 0 lies 0.15 eV higher. (−1/−2) lies 2.06 eV above the valence-band top and 1.29 eV below the conduction-band bottom. (−2/−3) lies 2.49 eV above the valence-band top and 0.85 eV below the conduction-band bottom.", "Counting from the valence-band top, the study from r²SCAN's energies, in HSE06's gap of 3.31 eV on r²SCAN's structure, has (+1/−1) at 1.38 eV; (−1/−2) at 2.25 eV; (−2/−3) at 2.71 eV.", "At a charge of −1, it has 5 O at 2.01 to 2.44 Å, where Ti had 6 O at 1.77 to 2.34 Å (of which 1 O is now 2.46 Å away). At a charge of −2, with one unpaired electron and 52% of the atoms' spin on one Au, it has 6 O at 2.13 to 2.44 Å, where Ti had 6 O at 1.77 to 2.34 Å. At a charge of +1, it has 6 O at 1.96 to 2.07 Å, where Ti had 5 O at 1.77 to 2.00 Å. At a charge of −3, it has 6 O at 2.23 to 2.55 Å, where Ti had 6 O at 1.77 to 2.34 Å.", "The defect's own relaxation in HSE06 gained 0.12 eV at +1, 0.04 eV at 0, 0.11 eV at −1, 0.10 eV at −2 and 0.13 eV at −3.", "The following capture's numbers are only for information, and aren't settled, since one of its two states isn't counted as stable. At a charge of +1 the defect can capture an electron from the conduction-band bottom, which frees 2.04 eV. The atoms then move, by 2.4 amu^½ Å in mass-weighted distance, and give 1.46 eV to phonons, so the emission peaks at 0.57 eV. Of that relaxation, 0.33 eV is the correction for the cell's size, mostly for the ions' polarisation beyond it. The motion and its forces are only those within the cell. By the forces that set off that motion, the phonons' mean energy is 72 meV, and so the Huang–Rhys factor is 20. That makes the band 0.76 eV wide at half its height in the cold, and 0.81 eV at 300 K. The two states' parabolas cross 0.06 eV up, which is the classical barrier to capture without light. Any error in HSE06's gap passes into these energies. This capture is at the level (+1/0), 1.31 eV above the valence-band top and 2.04 eV below the conduction-band bottom. That isn't among the levels above, since the state at a charge of 0 misses being stable by 0.15 eV where it comes nearest. In that state, with one unpaired electron and 67% of the atoms' spin on one Au and one O, it has 6 O at 2.00 to 2.31 Å, where Ti had 6 O at 1.77 to 2.34 Å.", "Where Au has a partly filled d or f shell, its levels are less sure, since its starting structures and spins come from semilocal functionals, and a hybrid too can misplace such a shell.", "In such a compound of Ti, HSE06's gap may be too wide as well as too narrow, and the levels' depths err with it."], "on DD-RSH-CAM": ["Our DFT code then relaxed the perfect cell and five of the defect's structures in DD-RSH-CAM, on the same lattice. The perfect cell's atoms moved by up to 0.04 Å, which gained 0.24 eV, and the defect's structures were given the same moves beforehand. The valence-band top and the gap of 4.31 eV are DD-RSH-CAM's by our DFT code for the crystal's own cell, whose atoms were relaxed likewise, but on a k-mesh and with its symmetry kept. That widened the gap by 0.05 eV. DD-RSH-CAM's share of exact exchange falls from 100% at short range to 18% at long range, which is the inverse of the crystal's electronic permittivity, and is half way between at 0.3 Å. Where a band edge is made of d levels whose shell isn't full, DD-RSH-CAM's gap can be far too wide: by 1 to 3 eV in the monoxides from MnO to NiO (Liu et al., 2020, J. Phys.: Condens. Matter 32, 015502). In our tests it is 0.7 eV too wide in TiO₂, whose shell is empty, and in LiCoO₂, whose cobalt has no moment, it is 6.5 eV where HSE06 gives 4.2.", "At each structure's end our DFT code searched for a lower electronic state, with the net spin free. The atoms were held in that search, so it can miss a state that is lower only once they have moved. For the states that count it found none more than 0.03 eV lower.", "With r²SCAN, VASP also relaxed the states that are stable or nearly so in a larger supercell, of 130 atoms whose images lie 12.6 Å apart, and corrected them likewise. That changed their energies by +0.05 eV at +1, −0.04 eV at 0, −0.06 eV at −1, +0.01 eV at −2 and +0.08 eV at −3. DD-RSH-CAM wasn't run in that cell, and its energies at those charges are given the same changes. Any other charge takes the change of the nearest one that was repeated.", "As the Fermi level rises through the gap, the defect's charge goes from +1 to −1, then −2, then −3. (+1/−1) lies 1.47 eV above the valence-band top and 2.85 eV below the conduction-band bottom. It takes more than one electron at once (negative U), and there the charge 0 lies 0.12 eV higher. (−1/−2) lies 2.31 eV above the valence-band top and 2.00 eV below the conduction-band bottom. (−2/−3) lies 2.84 eV above the valence-band top and 1.47 eV below the conduction-band bottom.", "Counting from the valence-band top, the study from r²SCAN's energies, in HSE06's gap of 3.3 eV, has (+1/−1) at 1.38 eV; (−1/−2) at 2.25 eV; (−2/−3) at 2.71 eV. That puts (+1/−1) 1.93 eV, (−1/−2) 1.05 eV and (−2/−3) 0.60 eV below HSE06's conduction-band bottom.", "At a charge of −1, it has 5 O at 2.01 to 2.45 Å, where Ti had 5 O at 1.76 to 2.01 Å. At a charge of −2, with one unpaired electron and 52% of the atoms' spin on one Au, it has 6 O at 2.15 to 2.44 Å, where Ti had 6 O at 1.76 to 2.35 Å. At a charge of +1, it has 6 O at 1.94 to 2.09 Å, where Ti had 5 O at 1.76 to 2.01 Å. At a charge of −3, it has 6 O at 2.26 to 2.54 Å, where Ti had 6 O at 1.76 to 2.35 Å.", "The defect's own relaxation in DD-RSH-CAM gained 0.15 eV at +1, 0.05 eV at 0, 0.16 eV at −1, 0.16 eV at −2 and 0.25 eV at −3.", "At a charge of −2 the defect can capture a hole from the valence-band top, which frees 2.31 eV. The atoms then move, by 1.9 amu^½ Å in mass-weighted distance, and give 1.27 eV to phonons, so the emission peaks at 1.05 eV. Of that relaxation, 0.26 eV is the correction for the cell's size, mostly for the ions' polarisation beyond it. The motion and its forces are only those within the cell. By the forces that set off that motion, the phonons' mean energy is 75 meV, and so the Huang–Rhys factor is 17. That makes the band 0.73 eV wide at half its height in the cold, and 0.77 eV at 300 K. The two states' parabolas cross 0.22 eV up, which is the classical barrier to capture without light. Any error in DD-RSH-CAM's gap passes into these energies. Stiff modes rule the phonons' mean energy, so the Huang–Rhys factor is a lower bound. This isn't the light of a transition within Au's own d or f shells, which wasn't calculated. This hybrid's light, as it's calculated here, wasn't checked against measurement.", "Where Au has a partly filled d or f shell, its levels are less sure, since its starting structures and spins come from semilocal functionals, and a hybrid too can misplace such a shell."]}, "run_times": ["HSE06 single point, with a search for lower states, in our DFT code, 2 runs (60 atoms): 219 to 1,217 s each on 8 vCPUs (AMD EPYC, Intel Xeon).", "HSE06 relaxation, with a search for lower states, in our DFT code, 6 runs (60 atoms): 163 to 885 s each on 8 vCPUs (AMD EPYC, Intel Xeon).", "HSE06 band edges of the host in our DFT code (5 atoms): 8 s on 16 vCPUs (AMD EPYC).", "HSE06 relaxation of the host's own cell in our DFT code (5 atoms): 14 s on 8 vCPUs (AMD EPYC).", "HSE06 band edges of the host in our DFT code (5 atoms): 40 s on 8 vCPUs (Intel Xeon).", "DD-RSH-CAM single point, with a search for lower states, in our DFT code, 2 runs (60 atoms): 339 to 687 s each on 8 vCPUs (AMD EPYC, Intel Xeon).", "DD-RSH-CAM relaxation, with a search for lower states, in our DFT code, 6 runs (60 atoms): 299 to 1,351 s each on 8 vCPUs (AMD EPYC, Intel Xeon).", "DD-RSH-CAM band edges of the host in our DFT code (5 atoms): 9 s on 16 vCPUs (AMD EPYC).", "DD-RSH-CAM relaxation of the host's own cell in our DFT code (5 atoms): 21 s on 8 vCPUs (AMD EPYC).", "DD-RSH-CAM band edges of the host in our DFT code (5 atoms): 21 s on 8 vCPUs (AMD EPYC).", "HSE06 single point of a reference in our DFT code, 2 runs (1 to 2 atoms): 15 to 37 s each on 8 vCPUs (AMD EPYC).", "r²SCAN single point, with a search for lower states, in our DFT code, 5 runs (60 atoms): 29 to 298 s each on 8 vCPUs (AMD EPYC, Intel Xeon).", "r²SCAN single point of a reference in our DFT code, 2 runs (1 to 2 atoms): 6 to 7 s each on 8 vCPUs (AMD EPYC, Intel Xeon).", "G₀W₀ of the host in our DFT code (5 atoms): 9 s on 16 vCPUs (AMD EPYC).", "G₀W₀ of a doped supercell in our DFT code, 3 runs (60 atoms): 43 to 54 s each on 16 vCPUs (AMD EPYC)."]}